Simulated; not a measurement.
{"formula": "Ba2PdGe6", "space_group": "P-3m1", "property": "plasma frequency and Fermi velocity", "method": {"name": "r²SCAN", "program": "The DFT code and BoltzTraP2 26.3.1", "known_error": "In our tests on 28 metals, its plasma frequencies missed the measured ones by 13% in the median and were mostly too high, most of all in the magnets Fe and FeSn, at 1.7 and 2.6 times the measured."}, "notes": ["BoltzTraP2 interpolated the bands from 119 irreducible k-points. The sums over the Fermi surface are at 300 K, without spin–orbit coupling. The plasma frequency is Drude's, unscreened. All electrons are taken to have one mean free path λ, which isn't calculated. Correlations that make electrons heavier are left out."], "values": {"plasma_frequency_eV": 3.32, "rms_fermi_velocity_1e5_m_per_s": 6.3, "resistivity_times_mean_free_path_1e-16_ohm_m2": 30.0, "lowest_plasma_frequency_eV": 3.12, "highest_plasma_frequency_eV": 3.42, "resistivity_times_mean_free_path_along_best_axis_1e-16_ohm_m2": 28.1, "resistivity_times_mean_free_path_along_worst_axis_1e-16_ohm_m2": 34.7}, "structure": {"cell": {"a": 6.71, "c": 5.606}, "sites": [["Ba", "2d", "1/3", "2/3", 0.1705], ["Pd", "1a", 0, 0, 0], ["Ge", "6i", 0.1512, 0.8488, 0.6671]], "relaxed_in": "r²SCAN", "starting_structure": "a calculated one from the Alexandria database"}, "ground_state": {"method": "r²SCAN", "program": "dft", "energy_above_hull_meV_per_atom": 69, "magnetic_order": "none"}, "notes_on_the_results": {"notes": ["The plasma frequency is 3.42 eV in the ab plane and 3.12 along c, with a root mean square of 3.32. On their own k-mesh, these sums have 0.26 states per eV and atom at the Fermi level.", "The resistivity times λ is 28.1 × 10⁻¹⁶ Ω m² in the ab plane and 34.7 along c, with a harmonic mean of 30.0."]}, "run_times": {"this_property": ["r²SCAN single point with band energies (9 atoms, 243 k-points, bands at 53 k-points): 19 s on 4 vCPUs (Intel Xeon).", "r²SCAN single point with band energies, 2 runs (9 atoms, 243 k-points): 5 s (bands at 119 k-points) and 23 s (bands at 320 k-points) on 16 vCPUs.", "BoltzTraP2, band interpolation and Boltzmann transport, 2 runs (9 atoms, 4 bands): 5 s (53 irreducible k-points) and 5 s (119 irreducible k-points) on 4 vCPUs (Intel Xeon).", "Together these used 9.4 vCPU-minutes."]}}